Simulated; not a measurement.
{"formula": "K3V5S10", "space_group": "P1", "property": "refractive index and optical absorption", "method": {"name": "r²SCAN by independent particles, moved to HSE06's gap, without excitons, local fields, phonons or spin–orbit coupling", "program": "dft", "known_error": "We have no test on magnets, and in our tests on 54 other crystals with direct gaps over 1.2 eV, it missed the refractive index measured below the gap by 3% on average."}, "notes": ["HSE06 can open a false gap in a magnetic chalcogenide, pnictide or intermetallic compound of V, Cr, Fe, Co or Ni that is really a metal, or make a real gap far too wide: in one of our tests three times the measured one.", "The onsets share the error of HSE06's gap. In our tests on 44 magnetic insulators of 3d metals, HSE06 missed the measured gap, mostly an edge of absorption, by 0.7 eV on average, and was usually too wide.", "Coordinates of k are in the reciprocal axes of the conventional cell.", "The remaining notes are on the crystal's structure and ground state.", "r²SCAN can choose the wrong magnetic order, or give one to a crystal that really has none."], "caution": "Some of these results are doubtful; see the notes after them.", "values": {"refractive_index_at_long_wavelengths": 3.3, "electronic_permittivity": 10.9, "refractive_index_at_589_nm": 1.97, "refractive_index_at_589_nm_by_polarisation": {"at 33° from c": 1.87, "at 14° from a": 2.05, "nearly perpendicular to the ac plane": 2.45}, "birefringence_at_long_wavelengths": 1.304, "birefringence_at_589_nm": 0.582, "abbe_number": null, "onset_of_direct_absorption_at_1_per_μm_eV": 0.83, "onset_above_band_gap_eV": 0.0, "onset_of_direct_absorption_at_10_per_μm_eV": 0.94, "direct_absorption_at_589_nm_per_μm": 26, "efficiency_of_an_ideal_solar_cell_0.5_μm_thick_by_direct_absorption_percent": 26.4}, "structure": {"cell": {"a": 6.03, "b": 8.589, "c": 9.075, "alpha": 62.66, "beta": 70.16, "gamma": 76.33}, "sites": [["K", "1a", 0, 0, 0], ["K", "1a", 0.18, 0.9838, 0.3769], ["K", "1a", 0.6286, 0.9841, 0.7542], ["V", "1a", 0.132, 0.4894, 0.182], ["V", "1a", 0.3185, 0.4872, 0.7523], ["V", "1a", 0.5048, 0.4868, 0.3736], ["V", "1a", 0.6863, 0.4869, -0.009], ["V", "1a", 0.8801, 0.4815, 0.5626], ["S", "1a", 0.0677, 0.3253, 0.0418], ["S", "1a", 0.1486, 0.6713, 0.3022], ["S", "1a", 0.2453, 0.3066, 0.6428], ["S", "1a", 0.3469, 0.6668, 0.8967], ["S", "1a", 0.4699, 0.295, 0.2549], ["S", "1a", 0.5493, 0.6775, 0.4901], ["S", "1a", 0.6492, 0.3062, 0.8484], ["S", "1a", 0.7592, 0.6654, 0.1013], ["S", "1a", 0.863, 0.3012, 0.4418], ["S", "1a", 0.94, 0.6479, 0.7031]], "relaxed_in": "r²SCAN", "starting_structure": "a calculated one from the Alexandria database"}, "ground_state": {"method": "r²SCAN", "program": "dft", "energy_above_hull_meV_per_atom": 19, "magnetic_order": "ferromagnetic", "kind_of_order_is_decided_in_this_method": false}, "notes_on_the_results": {"notes": ["Every transition is moved up by 0.64 eV, which makes the least direct gap 0.83 eV, as in HSE06. That is also its band gap.", "The transition across r²SCAN's least direct gap, at the zone-boundary point k = (0, 0, 0.5), is forbidden or nearly so: its Kane energy 2|p|²/m is under 0.01 eV. The first transition at that point whose mean Kane energy is 1 eV or more lies 2.55 eV higher.", "Some polarisation reaches 1 per μm at 0.83 eV, and at 0.91 eV all of them do, a spread of 0.08 eV. The first polarisation lies at 25° from a and the last nearly perpendicular to the ac plane, 90° apart.", "Up to 8 eV, the mean ε₂, smoothed by 0.1 eV, has peaks of 6.8 at 1.0 eV, 11 at 1.5 eV and 7.9 at 5.2 eV.", "Light of 589 nm lies above the direct gap, so the index there is the real part of a complex one, which we haven't tested and which can change fast with the wavelength. The mean index rises by 0.0277 from 656 to 486 nm, for an Abbe number of 34.6, which doesn't count, since the crystal absorbs at or near those wavelengths.", "Sunlight (AM1.5G) offers 53.0 mA/cm² above the band gap of 0.83 eV, of which a film 500 nm thick on a mirror, with no reflection at its front, absorbs 52.9. With only the radiative loss of a perfect absorber with that gap, a film's efficiency would be 26.4%. That is as uncertain as the absorption near the edge.", "The shift exceeds the gap that it corrects, so the strength of the absorption near the edge is uncertain. Where that absorption is strong, the index is uncertain too, even at long wavelengths. In a magnet one shift for all transitions is crude, and those within an ion's own shell, which colour many such crystals, are missing.", "The remaining notes are on the crystal's structure and ground state.", "The magnetic order is undecided, since the lowest states are too close to rank with confidence.", "Calculated moments can open a gap as narrow as this crystal's in one that is really a metal, as r²SCAN's do in TaSe₂, though a real gap may also be wider."]}, "run_times": {"this_property": ["HSE06 single point with band energies, 3 runs (18 atoms, 24 k-points, spin-polarised): from 2.2 min (bands at 7 k-points) to 3.4 min (bands at 8 k-points) on 16 vCPUs (Intel Xeon), summing to 8.9 min.", "PBEsol+U single point, 6 runs (18 atoms, 8 k-points, spin-polarised): 15 to 27 s each on 4 vCPUs (Intel Xeon), summing to 2.4 min.", "PBEsol+U search for the lowest filling of the orbitals (18 atoms, 8 k-points, spin-polarised, light settings): 5.0 min on 4 vCPUs (Intel Xeon).", "r²SCAN single point with independent-particle optics (18 atoms, 96 k-points, 179 bands, k·p interpolation between the k-points, spin-polarised): 4.8 min on 16 vCPUs (Intel Xeon).", "r²SCAN single point with independent-particle optics (18 atoms, 96 k-points, 1 k-point for the optics, 48 empty bands, spin-polarised): 3.9 min on 16 vCPUs (Intel Xeon).", "Together these used 5.2 vCPU-hours."]}}